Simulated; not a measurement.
{"formula": "HfFe6P4", "space_group": "P-6m2", "property": "electric field gradients and quadrupole couplings", "method": {"name": "r²SCAN", "program": "dft", "known_error": "In our tests on 74 crystals, none a known magnet or with a U, 83 quadrupole couplings lay typically 10% from the measured ones, but small ones can be far off, and in four salts with nearly degenerate d orbitals Fe's Mössbauer splittings were mostly 1.6 to 3 times too large."}, "notes": ["The gradients are for atoms at rest. Vzz is the tensor's principal value of largest size. A coupling is the size of eQVzz/h, for the isotope's tabulated quadrupole moment Q (Stone, IAEA, INDC(NDS)-0833, 2021). A site's number counts its element's sites in the structure's order.", "Spin–orbit coupling is left out, which can move the gradients at and beside Hf. In our tests it moved some heavy elements' by next to nothing, and Bi's in Bi₂Se₃ by over half.", "The gradients are those of the magnetic state, whose order, uneven filling of the orbitals or slight distortion can give a site a gradient or an asymmetry that the structure's symmetry forbids. Where it makes a site's atoms differ, the largest is given. An NQR line leaves out the hyperfine field of that order, which would split it.", "The remaining notes are on the crystal's structure and ground state.", "r²SCAN puts the magnetic metals Cr, Fe and Co too low in energy beside many of their compounds, so one that has been made can seem unstable, most of all where that element is among its competing phases.", "r²SCAN can give a metal moments that are too large, or that the real one lacks, and can choose the wrong order."], "caution": "The crystal's structure or ground state is in some doubt; see the notes after the results.", "structure": {"cell": {"a": 6.523, "c": 3.523}, "sites": [["Hf", "1a", 0, 0, 0], ["Fe", "3j", 0.5403, 0.4597, 0], ["Fe", "3k", 0.2016, 0.7984, 0.5], ["P", "1c", "1/3", "2/3", 0], ["P", "3k", 0.8177, 0.1823, 0.5]], "relaxed_in": "r²SCAN", "starting_structure": "a calculated one, made by putting other elements into a structure from the Materials Project or the Crystallography Open Database and relaxing it with the learned potential PET-OMat"}, "values": {"sites": {"Hf": {"Vzz_1e21_V_per_m2": -8.84, "asymmetry": 0.0, "Vzz_axis": "along c", "isotope": "177Hf", "quadrupole_coupling_size_MHz": 720, "highest_NQR_line_MHz": 154}, "Fe1": {"Vzz_1e21_V_per_m2": 5.94, "asymmetry": 0.65}, "Fe2": {"Vzz_1e21_V_per_m2": 1.18, "asymmetry": 0.35}, "P1": {"Vzz_1e21_V_per_m2": -1.42, "asymmetry": 0.0}, "P2": {"Vzz_1e21_V_per_m2": -3.03, "asymmetry": 0.7}}}, "ground_state": {"method": "r²SCAN", "program": "dft", "energy_above_hull_meV_per_atom": 40, "magnetic_order": "antiferromagnetic"}, "notes_on_the_results": {"notes": ["At Fe1, Fe2, P1 and P2, a coarser mesh of k-points may change the gradient by up to a quarter, or by 0.04 × 10²¹ V/m² where it is small.", "The remaining notes are on the crystal's structure and ground state.", "In its magnetic order, a distortion shifts atoms by up to 0.03 Å, which is averaged out in the structure that is given."]}, "run_times": {"this_property": ["r²SCAN single point with electric field gradients, 2 runs (22 atoms, spin-polarised): 74 s (448 k-points) and 2.0 min (900 k-points) on 16 vCPUs (AMD EPYC)."]}}